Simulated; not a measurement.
{"formula": "C14H20FNOS", "space_group": "P2_1", "property": "spin–orbit splittings at the band edges", "method": {"name": "r²SCAN with spin–orbit coupling", "program": "dft", "known_error": "In our tests on 11 semiconductors with no atom heavier than tellurium, r²SCAN's split-off energies were typically 5% under the measured ones (in Carrier and Wei, arXiv:cond-mat/0403409), while its gaps are usually too narrow, and its spin splittings have had only one test against measurement (Sakano et al., arXiv:1205.3005)."}, "notes": ["The bands, and so the gap, were made self-consistent with spin–orbit coupling, with no atom moved.", "Coordinates of k are in the reciprocal axes of the conventional cell.", "The remaining notes are on the crystal's structure and ground state.", "In a crystal of molecules, the gap in r²SCAN+rVV10 was typically 35 to 45% narrower than by G₀W₀ in our tests."], "values": {"r²SCAN_gap_without_the_coupling_eV": 3.81, "r²SCAN_gap_with_the_coupling_eV": 3.81, "valence_top_at": "near k = (0.5, 0.42, −0.5)", "conduction_bottom_at": "zone-boundary point k = (0, 0.5, 0.5)", "valence_spin_splitting_meV": 0, "conduction_spin_splitting_meV": 0}, "structure": {"cell": {"a": 9.168, "b": 5.978, "c": 12.486, "beta": 104.47}, "sites": [["C", "2a", 0.0166, 0, 0.3088], ["C", "2a", 0.0319, 0.7848, 0.2701], ["C", "2a", 0.0935, 0.1469, 0.7647], ["C", "2a", 0.1267, 0.575, 0.688], ["C", "2a", 0.1174, 0.2883, 0.083], ["C", "2a", 0.1504, 0.1517, 0.3516], ["C", "2a", 0.1978, 0.156, 0.4787], ["C", "2a", 0.2328, 0.2266, 0.7592], ["C", "2a", 0.2528, 0.4395, 0.7221], ["C", "2a", 0.28, 0.21, 0.1087], ["C", "2a", 0.301, 0.9525, 0.5059], ["C", "2a", 0.2947, 0.9633, 0.0837], ["C", "2a", 0.372, 0.3536, 0.0483], ["C", "2a", 0.3916, 0.9635, 0.4186], ["H", "2a", 0.0481, 0.1805, 0.1208], ["H", "2a", 0.0842, -0.0198, 0.7962], ["H", "2a", 0.0705, 0.2845, -0.0066], ["H", "2a", 0.1109, 0.4604, 0.1107], ["H", "2a", 0.1019, 0.1522, 0.5158], ["H", "2a", 0.1423, 0.7232, 0.2674], ["H", "2a", 0.1403, 0.7421, 0.6579], ["H", "2a", 0.1238, 0.3209, 0.3195], ["H", "2a", 0.2268, 0.8588, 0.124], ["H", "2a", 0.2342, 0.7986, 0.4958], ["H", "2a", 0.2618, 0.3092, 0.5054], ["H", "2a", 0.2585, 0.9372, -0.0058], ["H", "2a", 0.364, 0.4975, 0.7198], ["H", "2a", 0.3219, 0.3429, 0.9595], ["H", "2a", 0.3726, 0.5284, 0.0731], ["H", "2a", 0.3737, 0.9565, 0.5896], ["H", "2a", 0.4118, 0.9074, 0.1113], ["H", "2a", 0.4233, 0.799, 0.394], ["H", "2a", 0.4935, 0.0643, 0.4484], ["H", "2a", 0.4885, 0.2955, 0.0646], ["O", "2a", 0.3406, 0.49, 0.2813], ["N", "2a", 0.2881, 0.0745, 0.3216], ["S", "2a", 0.3768, 0.2549, 0.2565], ["F", "2a", 0.354, 0.0918, 0.7924]], "relaxed_in": "r²SCAN+rVV10", "starting_structure": "a measured one from the Crystallography Open Database"}, "ground_state": {"method": "r²SCAN+rVV10", "program": "dft", "energy_above_hull_meV_per_atom": 174, "magnetic_order": "none"}, "notes_on_the_results": {"notes": ["Without the coupling, neither edge is a threefold level that lies clear of the other bands, so no split-off energy is given.", "Spins at the valence edge: the band's two branches lie within 1 meV of each other. The edge lies 0.088 Å⁻¹ from the zone-boundary point k = (0.5, 0.5, −0.5), where time reversal makes them meet, and 2.0 meV higher than the band there. That is more than the splitting, so the edge has been moved by something else, and no linear coefficient describes it.", "Spins at the conduction edge: the band's two branches lie within 1 meV of each other. At the zone-boundary point k = (0, 0.5, 0.5) the level is fourfold, or nearly, so no one linear coefficient describes it.", "The remaining notes are on the crystal's structure and ground state.", "Its volume ends 6% smaller than in the measured structure from which it began. The calculation leaves out thermal and zero-point expansion."]}, "run_times": {"this_property": ["r²SCAN single point, 2 runs (76 atoms): 16 s (18 k-points) and 47 s (72 k-points) on 16 vCPUs (Intel Xeon).", "r²SCAN single point with band energies, 3 runs (76 atoms, 18 k-points): from 16 s (bands at 23 k-points) to 46 s (bands at 44 k-points) on 16 vCPUs, summing to 84 s.", "r²SCAN+SOC single point with band energies (76 atoms, 18 k-points, with a search for the band edges over many further k-points): 2.3 min on 16 vCPUs (Intel Xeon).", "Together these used 77 vCPU-minutes."]}}